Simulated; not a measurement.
{"formula": "ErGa6", "space_group": "P4/nbm", "property": "phonon-limited electrical resistivity", "method": {"name": "Harmonic phonons and their coupling to the electrons by linear response in r²SCAN, without spin–orbit coupling, and then the Boltzmann equation, whose result our own script scales to the converged plasma energy", "program": "our DFT code", "known_error": "In our tests it gave 0.35 to 1.6 times the measured resistivities of 37 compounds, and typically 0.85 times, but no crystal in those tests has 4f moments."}, "notes": ["The mesh of phonons stands for a supercell 11 Å wide. The electrons' smearing of 0.4 eV, with which the phonons were calculated, can hide a weak charge-density wave. For the sums over the Fermi surface, the phonons and their coupling were interpolated onto a much denser mesh.", "The resistivity that is given without an axis is the inverse of the conductivity's mean over directions, the mean free path is a mean too, and the plasma energy a root mean square.", "The 4f moments of Er, which would scatter the carriers too, are left out.", "In our tests on 20 superconductors, λ in r²SCAN was typically 1.5 times the value inferred from experiment.", "The remaining notes are on the crystal's structure and ground state.", "Er is calculated as trivalent, with its 4f electrons held in the core, so their moment and levels are left out. Its PAW file is pslibrary's, regenerated with an added f projector that was set by agreement with VASP."], "caution": "Some of these results are doubtful; see the notes after them.", "values": {"resistivity_300K_microohm_cm": 26, "resistivity_by_axis_300K_microohm_cm": {"a": 21, "c": 50}, "resistivity_rise_300K_percent_per_K": 0.34, "resistivity_77K_microohm_cm": 5.5, "resistivity_of_8nm_wire_along_best_of_three_axes_300K_microohm_cm": 37, "current_weighted_mean_free_path_300K_nm": 10, "drude_lifetime_300K_fs": 8.3, "electronic_thermal_conductivity_by_wiedemann_franz_300K_W_per_m_K": 28, "plasma_energy_eV": 4.8, "plasma_energy_by_axis_eV": {"a": 5.3, "c": 3.4}, "root_mean_square_fermi_speed_1e6_m_per_s": 1.01, "states_of_both_spins_at_fermi_level_per_eV_per_atom": 0.16, "electron_phonon_coupling_lambda": 0.58, "transport_electron_phonon_coupling": 0.55, "phonon_energy_below_which_half_of_the_transport_coupling_lies_meV": 8.2, "phonon_energy_below_which_half_of_the_resistivity_at_77K_lies_meV": 7.3}, "structure": {"origin_choice": 2, "cell": {"a": 5.9, "c": 7.463}, "sites": [["Er", "2c", 0.75, 0.25, 0], ["Ga", "4g", 0.25, 0.25, 0.1619], ["Ga", "8m", 0.071, 0.929, 0.3517]], "relaxed_in": "r²SCAN", "starting_structure": "a calculated one from the Materials Project"}, "ground_state": {"method": "r²SCAN", "program": "our DFT code", "energy_above_hull_meV_per_atom": 0, "magnetic_order_without_4f_moments": "none"}, "notes_on_the_results": {"notes": ["In μΩ cm, the resistivity is 1207 times the transport coupling, λ_tr, over the square of the plasma energy in eV, times 0.98 for how fully 300 K excites the phonons, and times 0.90 for the rest: the current favours the states that scatter least, and the bands change within kT of the Fermi level. The rise with temperature and the value at 77 K are by Ziman's formula, which at 77 K lay 10 to 80% above the full Boltzmann equation in our tests.", "The wire is a square one along a, the best of three directions at right angles, whose walls scatter every electron diffusely. Wires in other directions may differ: in our two tests on cubic metals, they gave up to 7% more in NiAl, and about twice as much in ReO₃.", "The mean free path isn't scaled to the converged plasma energy, and its convergence with the mesh for the Fermi surface wasn't checked. With an eighth of the points on the mesh for the Fermi surface, the resistivity comes out 2% lower, and changes by up to 3% along single directions, and the wire's differs by 1%. The full mesh's density of states is within 3% of the converged one. The phonons' own mesh wasn't refined. At q = (0, 0, 0.5), q = (0.5, 0, 0) and q = (0.5, 0.5, 0.5) in the reciprocal axes of the cell that is given, where a distortion would double the primitive cell, the phonons are merely interpolated, so an instability there could be missed."]}, "run_times": {"this_property": ["Our DFT code, r²SCAN single point, 2 runs (14 atoms): 10 s (36 k-points) and 33 s (360 k-points) on 4 vCPUs (Intel Xeon).", "Our DFT code, r²SCAN relaxation (14 atoms, 150 k-points, 2 steps): 4 s on 16 vCPUs (AMD EPYC).", "Our DFT code, r²SCAN DFPT electron–phonon coupling with its ground state, Boltzmann resistivity and Eliashberg equations (14 atoms, 108 k-points, 4-point q-mesh, 2,048-point fine k- and q-mesh): 46 min on 60 vCPUs (Intel Xeon).", "Together these used 46 vCPU-hours."]}}